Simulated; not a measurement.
{"formula": "La2Ge3", "space_group": "Immm", "property": "plasma frequency and Fermi velocity", "method": {"name": "r²SCAN", "program": "The DFT code and BoltzTraP2 26.3.1", "known_error": "In our tests on 28 metals, its plasma frequencies missed the measured ones by 13% in the median and were mostly too high, most of all in the magnets Fe and FeSn, at 1.7 and 2.6 times the measured."}, "notes": ["BoltzTraP2 interpolated the bands from 4858 irreducible k-points. The sums over the Fermi surface are at 300 K, without spin–orbit coupling. The plasma frequency is Drude's, unscreened. All electrons are taken to have one mean free path λ, which isn't calculated. Correlations that make electrons heavier are left out."], "structure": {"cell": {"a": 4.328, "b": 6.459, "c": 9.001}, "sites": [["La", "4i", 0, 0, 0.2753], ["Ge", "2b", 0, 0.5, 0.5], ["Ge", "4g", 0, 0.3014, 0]], "relaxed_in": "r²SCAN", "starting_structure": "a calculated one from the Alexandria database"}, "values": {"plasma_frequency_eV": 2.74, "rms_fermi_velocity_1e5_m_per_s": 4.73, "resistivity_times_mean_free_path_1e-16_ohm_m2": 33.7, "lowest_plasma_frequency_eV": 2.25, "highest_plasma_frequency_eV": 3.35, "resistivity_times_mean_free_path_along_best_axis_1e-16_ohm_m2": 23.9, "resistivity_times_mean_free_path_along_worst_axis_1e-16_ohm_m2": 48.7}, "ground_state": {"method": "r²SCAN", "program": "dft", "energy_above_hull_meV_per_atom": 65, "magnetic_order": "none"}, "notes_on_the_results": {"notes": ["The plasma frequency is 3.35 eV along b, 2.48 along c and 2.25 along a, with a root mean square of 2.74. On their own k-mesh, these sums have 0.32 states per eV and atom at the Fermi level.", "The resistivity times λ is 23.9 × 10⁻¹⁶ Ω m² along b, 37.5 along c and 48.7 along a, with a harmonic mean of 33.7.", "The remaining notes are on the crystal's structure and ground state.", "Another structure of this formula, one built by analogy with a form of La₂Sn₃, in space group P-1, lies 51 meV per atom below the crystal."]}, "run_times": {"this_property": ["r²SCAN single point with band energies, 2 runs (5 atoms, 360 k-points): 13 s (bands at 106 k-points) and 21 s (bands at 268 k-points) on 4 vCPUs (Intel Xeon).", "r²SCAN single point with band energies, 8 runs (5 atoms, 360 k-points): from 7 s (bands at 320 k-points) to 26 s (bands at 2,429 k-points) on 16 vCPUs, summing to 2.2 min.", "BoltzTraP2, band interpolation and Boltzmann transport, 4 runs (5 atoms, 3 bands): from 4 s (106 irreducible k-points) to 22 s (1,718 irreducible k-points) on 4 vCPUs (AMD EPYC), summing to 39 s.", "BoltzTraP2, band interpolation and Boltzmann transport (5 atoms, 3 bands, 4,858 irreducible k-points): 2.1 min on 32 vCPUs (AMD EPYC).", "Together these used 1.8 vCPU-hours."]}}